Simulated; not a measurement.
{"formula": "Au4In3Sb3", "space_group": "P3m1", "property": "Bader charges", "method": {"name": "r²SCAN, with Bader's analysis of the density", "program": "our DFT code", "known_error": "In our tests on over 100 crystals, our DFT code's and VASP's mean charges of an element differed by 0.01 e in the median, and by about 0.3 e at most, in perchlorates, where our DFT code's match a calculation with all the electrons."}, "notes": ["Sites are numbered by element in the order of the structure's list, and are given only where an element's atoms differ by 0.05 e or more.", "A Bader charge is not an oxidation state: in a salt it's usually smaller, and in an alloy it also counts how the atoms share the space.", "Our own script averages the atoms' charges, and gives any maximum of the density on a bond between two like atoms of a non-metal or metalloid to those atoms.", "Electrons between the atoms, as in an electride, count as an atom's unless the density has a maximum there.", "The values leave out spin–orbit coupling."], "structure": {"cell": {"a": 4.588, "c": 13.276}, "sites": [["Au", "1a", 0, 0, 0], ["Au", "1a", 0, 0, 0.2204], ["Au", "1b", "1/3", "2/3", 0.503], ["Au", "1b", "1/3", "2/3", 0.7194], ["In", "1a", 0, 0, 0.4332], ["In", "1a", 0, 0, 0.7834], ["In", "1b", "1/3", "2/3", 0.2904], ["Sb", "1b", "1/3", "2/3", 0.9305], ["Sb", "1c", "2/3", "1/3", 0.1274], ["Sb", "1c", "2/3", "1/3", 0.6022]], "relaxed_in": "r²SCAN", "starting_structure": "a calculated one, made by putting other elements into a structure from the Materials Project or the Crystallography Open Database and relaxing it with the learned potential PET-OMat"}, "values": {"mean_charges_e": {"Au": -0.74, "In": 0.68, "Sb": 0.31}, "charges_of_unlike_sites_e": {"Au1": -0.59, "Au2": -0.85, "Au3": -0.82, "Au4": -0.71, "In1": 0.66, "In2": 0.71, "In3": 0.66, "Sb1": 0.36, "Sb2": 0.33, "Sb3": 0.26}, "mean_basin_volumes_Å3": {"Au": 24.5, "In": 21.5, "Sb": 26.5}}, "ground_state": {"method": "r²SCAN", "program": "our DFT code", "energy_above_hull_meV_per_atom": 66, "magnetic_order": "none"}, "run_times": {"this_property": ["Our DFT code, r²SCAN single point with Bader charges (10 atoms, 484 k-points): 59 s on 4 vCPUs (Intel Xeon)."]}}